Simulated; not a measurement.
{"formula": "GaAlO3", "space_group": "R32", "property": "band gap under pressure", "method": {"name": "r²SCAN, from cells of slightly less and more volume with the shape and atoms relaxed, at 0 K", "program": "dft", "known_error": "In our tests of r²SCAN on nine mostly stiff crystals without moments, the gap's dE/d ln V was on average 1.0 eV from the measured one and its dE/dP 7 meV per GPa, though a soft crystal's error per GPa can be many times that."}, "notes": ["The remaining notes are on the crystal's structure and ground state.", "The gap in r²SCAN is typically 20 to 30% too narrow, by our tests."], "values": {"gap_slope_with_pressure_meV_per_GPa": 47.1, "gap_slope_with_log_volume_eV": -11.6, "least_direct_gap_slope_with_log_volume_eV": -12.1, "hydrostatic_bulk_modulus_GPa": 246}, "structure": {"cell": {"a": 4.876, "c": 13.212}, "sites": [["Ga", "6c", 0, 0, 0.1043], ["Al", "6c", 0, 0, 0.3971], ["O", "9d", 0.3165, 0, 0], ["O", "9e", 0.7055, 0, 0.5]], "relaxed_in": "r²SCAN", "starting_structure": "an ordered model of a disordered alloy, made by putting other elements into a structure from the Materials Project or the Crystallography Open Database and relaxing it with the learned potential PET-OMat"}, "ground_state": {"method": "r²SCAN", "program": "dft", "energy_above_hull_meV_per_atom": 20, "band_gap_eV": 4.96, "magnetic_order": "none"}, "notes_on_the_results": {"notes": ["With 2% less and more volume (steps of 0.02 in ln V), and the shape and atoms relaxed, the pressure changes by +5.12 and −4.71 GPa, which is a bulk modulus of 246 GPa. Each 1% of volume changes a by 0.31% and c by 0.37%.", "The r²SCAN gap changes by +233 meV when squeezed and by −230 meV when stretched, so dE/d ln V is −11.58 eV and dE/dP is 47.1 meV per GPa.", "The least direct gap changes by +243 meV when squeezed and by −240 meV when stretched, so its dE/d ln V is −12.06 eV and its dE/dP is 49.1 meV per GPa."]}, "run_times": {"this_property": ["r²SCAN relaxation in a fixed cell, 5 runs (10 atoms, 432 k-points): from 6 s (2 steps) to 11 s (4 steps) on 16 vCPUs (AMD EPYC), summing to 41 s.", "r²SCAN single point with band energies, 3 runs (10 atoms, 100 k-points, bands at 34 k-points): 7 to 8 s each on 4 vCPUs (AMD EPYC), summing to 22 s.", "Together these used 12 vCPU-minutes."]}}